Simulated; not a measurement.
{"material": "Nb on CdS(0001)", "family": "semiconductors under one contact", "design": {"semiconductor": "CdS", "face": "(0001)", "contact": "Nb"}, "name": "Nb on CdS(0001)", "semiconductor": "CdS", "semiconductor_face": "(0001)", "contact": "Nb", "contact_structure": "bcc", "contact_space_group": "Im-3m", "spin": "none, so any magnetic order is left out", "terminating_element": null, "segregated_element": null, "method": "Periodic cells of alternating semiconductor and contact, each with two interfaces and its own orientation of the contact, which takes the strain. The learned potential PET-MAD chose each cell's endings and arrangement. Our DFT code then relaxed all but the semiconductor's middle in r²SCAN (PAW, 480 eV). A barrier joins r²SCAN's Fermi level to the bulk's HSE06 band edges through the electrostatic potential in that middle, with spin–orbit coupling in the valence edge. It is the named face's, and the interface energy is the mean of that face's and the opposite one's. The interface energy is against the bulk semiconductor and the strained contact, whose strain energy is the learned potential's, at the chemical potentials given, which are in the middle of any range that is left free, and against the pure element for any added atoms. That with no reservoir has each cell at the potentials that favour it least, of those that the two crystals allow. A relaxation has settled once its forces are under 0.12 eV/Å and the next step promises under 0.03 eV, or once they are under 0.35 eV/Å and two steps have gained under 0.03 eV.", "check_against_measurements": {"summary": "The calculated electron barriers were compared with 84 published values, for cleanly laid metals and a few silicides on 16 semiconductors, and their difference between two semiconductors under one contact was 0.42 eV off (root mean square), or 0.38 eV without two partly finished cases. Diamond, SiC, GaN and ZnO were then set aside, as their barriers had been 0.6 to 1.2 eV off in separate checks of changing the contact, and on the other eleven it was 0.30 eV off, against 0.58 eV for predicting none, with barriers that were 0.16 eV too low on average, and nearly 0.4 eV on ZnS, ZnTe and CdTe. The difference between two contacts on one III–V crystal was worse than predicting none, and so was that between two nitrides or other such compounds on Si or Ge. On Ge, counting a later comparison, six of the seven contacts that were calculated under 0.35 eV measure 0.49 to 0.60. The ordered alloys, InAs, GaSb, AlSb, AlP, BP, BAs, BeTe, CdSe, the polar faces of CdS, compound contacts on any of these but Si and Ge, hole barriers, interface energies and the effect of changing the face are unchecked.", "properties": {"electron barrier": {"bar": "missed, with an error in a change of 0.42 eV, against a bar of 0.40 and 1.50 for predicting no change, once two partly finished cases are counted", "least_change_taken_as_resolved": "0.45 eV"}}, "failed": {"a barrier's change between two contacts on one III–V crystal": "an error in a change of 0.22 eV, against a bar of 0.40 and 0.17 for predicting no change", "a barrier's change between two nitrides or other such compounds on Si or Ge": "an error in a change of 0.36 eV, against a bar of 0.40 and 0.26 for predicting no change"}}, "notes": ["on this polar face the barrier is rough, as the potential's slope in the semiconductor's middle is followed in a straight line to the face", "every interface is clean and at 0 K; the search lets the outer 3 to 4 Å of each crystal mix, which for a reactive metal can take up most or all of the contact, as that may be only 11 Å thick", "the search is short and can miss the lowest arrangement, and the barriers have no image lowering or band bending", "the k-mesh is shifted to leave out the zone's centre, so states at a band's very edge aren't sampled; a negative barrier means that the Fermi level lies in the band, and its size is rough", "VASP supplied the band edges' small steps from the k-mesh to the true extrema, and the spin–orbit shift", "the search could add or remove outer atoms, so the element that meets the contact needn't be the one that usually ends this face"], "caution": "Some of these results are doubtful; see the notes after them.", "electron_barrier_eV": -0.18, "hole_barrier_eV": 2.35, "hse06_band_gap_eV": 2.16, "interface_energy_J_per_m2": -0.59, "interface_energy_with_no_reservoir_J_per_m2": 0.12, "values_are": "means over the cells", "cells_without_a_result": 0, "barrier_standard_error_eV": 0.25, "barrier_standard_error_is": "from these cells' scatter", "chemical_potentials_against_the_elements_eV": {"Cd": -0.81, "S": -0.81, "Nb": 0.0}, "cells": [{"contact_face": "(110)", "contact_strains_percent": [1.6, -3.8], "area_angstrom2": 60.2, "formula": "Cd28Nb47S35", "electron_barrier_eV": -0.48, "hole_barrier_eV": 2.65, "interface_energy_J_per_m2": -0.6, "rough_electron_barrier_at_the_opposite_face_eV": 0.27, "depth_of_the_deepest_atom_whose_bonding_differs_from_the_bulks_angstrom": 4.2, "k_mesh": [4, 4, 1], "largest_force_eV_per_angstrom": 0.108, "relaxation_settled": true, "thickest_mixed_layer_angstrom": 1.0, "contact_atoms": 47, "contact_atoms_over_3.6_angstrom_from_the_semiconductors": 25, "structure_from_the_learned_potential": {"lattice_angstrom": [[0.0, 7.223, 0.0], [-8.341, 0.0, 0.0], [-3.26, -3.427, 39.211]], "species": ["Nb", "Nb", "Nb", "Nb", "Nb", "Nb", "Nb", "Nb", "S", "S", "S", "Nb", "Nb", "Nb", "Nb", "Nb", "Nb", "S", "S", "S", "Cd", "Cd", "Cd", "Cd", "S", "S", "S", "S", "Cd", "Cd", "Cd", "Cd", "S", "S", "S", "S", "Cd", "Cd", "Cd", "Cd", "S", "S", "S", "S", "Cd", "Cd", "Cd", "Cd", "S", "S", "S", "S", "Cd", "Cd", "Cd", "Cd", "S", "S", "S", "S", "Cd", "Cd", "Cd", "Cd", "S", "S", "S", "S", "Cd", "Cd", "Cd", "Cd", "Nb", "S", "S", "S", "S", "S", "Nb", "Nb", "Nb", "Nb", "Nb", "Nb", "Nb", "Nb", "Nb", "Nb", "Nb", "Nb", "Nb", "Nb", "Nb", "Nb", "Nb", "Nb", "Nb", "Nb", "Nb", "Nb", "Nb", "Nb", "Nb", "Nb", "Nb", "Nb", "Nb", "Nb", "Nb", "Nb"], "cartesian_positions_angstrom": [[-7.39, 4.49, -16.489], [-3.093, 0.837, -16.469], [-5.262, 2.579, -16.454], [-6.262, 7.186, -16.4], [-4.233, 5.324, -16.374], [-1.164, 6.237, -16.378], [-0.064, 1.727, -16.354], [-2.136, 3.558, -16.256], [-8.019, 6.901, -14.601], [-6.216, 3.803, -14.515], [-4.436, 0.754, -14.477], [-3.83, 3.217, -14.004], [-0.381, 3.84, -13.873], [-2.837, 5.885, -13.867], [-1.687, 1.297, -13.809], [-6.832, 1.619, -13.699], [-5.729, 5.992, -13.646], [-1.067, 5.375, -12.106], [-4.287, 4.746, -12.057], [-6.1, 0.293, -11.746], [-2.1, 2.993, -11.402], [-6.84, 3.493, -11.364], [-3.437, 0.36, -11.342], [-0.31, 0.568, -11.259], [-6.319, 3.634, -8.922], [-2.137, 3.576, -8.922], [-4.069, 0.014, -8.886], [-0.001, 0.035, -8.81], [-6.203, 6.067, -8.086], [-4.221, 2.41, -8.038], [-2.05, 5.974, -8.033], [-0.056, 2.442, -7.998], [-6.256, 6.019, -5.5], [-8.341, 2.408, -5.5], [-2.085, 6.019, -5.5], [-4.17, 2.408, -5.5], [-4.17, 7.223, -4.666], [-6.256, 3.612, -4.666], [0.0, 0.0, -4.666], [-2.085, 3.612, -4.666], [-4.17, 7.223, -2.112], [-6.256, 3.612, -2.112], [0.0, 0.0, -2.112], [-2.085, 3.612, -2.112], [-6.256, 6.019, -1.277], [-8.341, 2.408, -1.277], [-2.085, 6.019, -1.277], [-4.17, 2.408, -1.277], [-6.256, 6.019, 1.277], [-8.341, 2.408, 1.277], [-2.085, 6.019, 1.277], [-4.17, 2.408, 1.277], [-4.17, 7.223, 2.112], [-6.256, 3.612, 2.112], [0.0, 0.0, 2.112], [-2.085, 3.612, 2.112], [-4.17, 7.223, 4.666], [-6.256, 3.612, 4.666], [0.0, 0.0, 4.666], [-2.085, 3.612, 4.666], [-6.256, 6.019, 5.5], [-8.341, 2.408, 5.5], [-2.085, 6.019, 5.5], [-4.17, 2.408, 5.5], [-4.308, 2.446, 8.038], [-0.014, 2.456, 8.05], [-6.243, 5.939, 8.114], [-2.049, 6.004, 8.188], [-4.219, 0.056, 8.702], [-2.17, 3.472, 8.777], [-8.219, 0.074, 8.794], [-6.359, 3.599, 9.176], [-1.762, 5.953, 11.004], [-0.544, 0.908, 11.31], [-8.032, 4.739, 11.31], [-3.86, 7.166, 11.326], [-2.894, 3.709, 11.359], [-5.923, 2.409, 11.479], [-2.318, 1.011, 13.081], [-1.17, 3.735, 13.152], [-6.413, 4.578, 13.178], [-5.444, 0.155, 13.186], [-7.551, 1.881, 13.192], [-3.324, 5.52, 13.22], [-0.187, 6.423, 13.215], [-4.316, 2.848, 13.229], [-3.859, 0.567, 15.545], [-4.876, 5.074, 15.569], [-6.983, 6.882, 15.569], [-7.987, 4.164, 15.569], [-1.76, 5.981, 15.572], [-0.742, 1.462, 15.588], [-5.93, 2.358, 15.6], [-2.775, 3.264, 15.602], [-5.402, 0.107, 17.996], [-6.452, 4.62, 17.977], [-7.498, 1.9, 18.005], [-0.197, 6.426, 17.984], [-1.234, 3.716, 17.995], [-2.271, 1.012, 17.99], [-3.314, 5.524, 17.994], [-4.357, 2.811, 17.993], [-6.94, 6.877, 20.409], [-7.977, 4.173, 20.372], [-0.707, 1.465, 20.43], [-1.755, 5.979, 20.43], [-2.818, 3.264, 20.401], [-3.87, 0.557, 20.401], [-4.842, 5.079, 20.378], [-5.936, 2.361, 20.387]]}, "structure_relaxed_in_r2scan": {"lattice_angstrom": [[0.0, 7.223, 0.0], [-8.341, 0.0, 0.0], [-3.271, -3.341, 39.069]], "species": ["Nb", "Nb", "Nb", "Nb", "Nb", "Nb", "Nb", "Nb", "S", "S", "S", "Nb", "Nb", "Nb", "Nb", "Nb", "Nb", "S", "S", "S", "Cd", "Cd", "Cd", "Cd", "S", "S", "S", "S", "Cd", "Cd", "Cd", "Cd", "S", "S", "S", "S", "Cd", "Cd", "Cd", "Cd", "S", "S", "S", "S", "Cd", "Cd", "Cd", "Cd", "S", "S", "S", "S", "Cd", "Cd", "Cd", "Cd", "S", "S", "S", "S", "Cd", "Cd", "Cd", "Cd", "S", "S", "S", "S", "Cd", "Cd", "Cd", "Cd", "Nb", "S", "S", "S", "S", "S", "Nb", "Nb", "Nb", "Nb", "Nb", "Nb", "Nb", "Nb", "Nb", "Nb", "Nb", "Nb", "Nb", "Nb", "Nb", "Nb", "Nb", "Nb", "Nb", "Nb", "Nb", "Nb", "Nb", "Nb", "Nb", "Nb", "Nb", "Nb", "Nb", "Nb", "Nb", "Nb"], "cartesian_positions_angstrom": [[-7.416, 4.346, -16.495], [-3.082, 0.75, -16.472], [-5.24, 2.492, -16.44], [-6.26, 7.091, -16.41], [-4.249, 5.247, -16.347], [-1.132, 6.169, -16.36], [-0.058, 1.679, -16.368], [-2.128, 3.513, -16.28], [-8.015, 6.997, -14.575], [-6.11, 3.919, -14.558], [-4.362, 0.829, -14.432], [-3.774, 3.22, -13.982], [-0.434, 3.783, -13.87], [-2.771, 5.853, -13.865], [-1.676, 1.29, -13.809], [-6.796, 1.732, -13.804], [-5.636, 6.1, -13.599], [-1.059, 5.395, -12.098], [-4.318, 4.681, -12.036], [-6.092, 0.473, -11.765], [-2.082, 3.001, -11.4], [-6.867, 3.571, -11.438], [-3.418, 0.368, -11.408], [-0.319, 0.591, -11.262], [-6.325, 3.62, -8.94], [-2.135, 3.572, -8.896], [-4.086, -0.0, -8.909], [0.002, 0.028, -8.788], [-6.2, 6.045, -8.114], [-4.23, 2.391, -8.064], [-2.062, 5.982, -8.057], [-0.046, 2.441, -8.011], [-6.256, 6.019, -5.5], [-8.341, 2.408, -5.5], [-2.085, 6.019, -5.5], [-4.17, 2.408, -5.5], [-4.17, 7.223, -4.666], [-6.256, 3.612, -4.666], [0.0, 0.0, -4.666], [-2.085, 3.612, -4.666], [-4.17, 7.223, -2.112], [-6.256, 3.612, -2.112], [0.0, 0.0, -2.112], [-2.085, 3.612, -2.112], [-6.256, 6.019, -1.277], [-8.341, 2.408, -1.277], [-2.085, 6.019, -1.277], [-4.17, 2.408, -1.277], [-6.256, 6.019, 1.277], [-8.341, 2.408, 1.277], [-2.085, 6.019, 1.277], [-4.17, 2.408, 1.277], [-4.17, 7.223, 2.112], [-6.256, 3.612, 2.112], [0.0, 0.0, 2.112], [-2.085, 3.612, 2.112], [-4.17, 7.223, 4.666], [-6.256, 3.612, 4.666], [0.0, 0.0, 4.666], [-2.085, 3.612, 4.666], [-6.256, 6.019, 5.5], [-8.341, 2.408, 5.5], [-2.085, 6.019, 5.5], [-4.17, 2.408, 5.5], [-4.317, 2.435, 8.031], [-0.018, 2.409, 8.045], [-6.26, 5.929, 8.082], [-2.094, 5.986, 8.11], [-4.235, 0.034, 8.731], [-2.16, 3.477, 8.79], [-8.252, 0.006, 8.878], [-6.376, 3.591, 9.201], [-1.72, 5.992, 11.015], [-0.563, 0.975, 11.353], [-7.982, 4.811, 11.284], [-3.855, 7.155, 11.317], [-2.891, 3.762, 11.324], [-5.92, 2.379, 11.505], [-2.324, 1.002, 13.141], [-1.156, 3.75, 13.142], [-6.396, 4.571, 13.184], [-5.434, 0.156, 13.18], [-7.541, 1.878, 13.241], [-3.341, 5.519, 13.216], [-0.133, 6.439, 13.232], [-4.272, 2.873, 13.223], [-3.852, 0.565, 15.571], [-4.867, 5.061, 15.585], [-6.973, 6.878, 15.586], [-7.981, 4.168, 15.59], [-1.752, 5.978, 15.585], [-0.727, 1.466, 15.612], [-5.922, 2.36, 15.604], [-2.77, 3.269, 15.608], [-5.408, 0.106, 17.936], [-6.442, 4.623, 17.931], [-7.49, 1.897, 17.939], [-0.194, 6.425, 17.922], [-1.227, 3.725, 17.921], [-2.267, 1.007, 17.916], [-3.312, 5.531, 17.939], [-4.359, 2.811, 17.934], [-6.953, 6.886, 20.286], [-7.993, 4.164, 20.258], [-0.719, 1.464, 20.287], [-1.746, 5.986, 20.276], [-2.8, 3.262, 20.277], [-3.872, 0.564, 20.278], [-4.858, 5.083, 20.26], [-5.943, 2.37, 20.276]]}}, {"contact_face": "(110)", "contact_strains_percent": [0.8, -3.1], "area_angstrom2": 90.4, "formula": "Cd42Nb71S51", "electron_barrier_eV": -0.37, "hole_barrier_eV": 2.53, "interface_energy_J_per_m2": -0.55, "rough_electron_barrier_at_the_opposite_face_eV": 0.01, "depth_of_the_deepest_atom_whose_bonding_differs_from_the_bulks_angstrom": 4.2, "k_mesh": [4, 4, 1], "largest_force_eV_per_angstrom": 0.078, "relaxation_settled": true, "thickest_mixed_layer_angstrom": 1.0, "contact_atoms": 71, "contact_atoms_over_3.6_angstrom_from_the_semiconductors": 41, "structure_from_the_learned_potential": {"lattice_angstrom": [[-8.341, 0.0, 0.0], [2.085, -10.835, 0.0], [0.577, -3.973, 39.173]], "species": ["Nb", "Nb", "Nb", "Nb", "Nb", "Nb", "Nb", "Nb", "Nb", "Nb", "Nb", "Nb", "S", "S", "Nb", "Nb", "Nb", "Nb", "Nb", "Nb", "Nb", "Nb", "Nb", "Nb", "S", "S", "S", "S", "S", "S", "Cd", "Cd", "Cd", "Cd", "Cd", "Cd", "S", "S", "S", "S", "S", "S", "Cd", "Cd", "Cd", "Cd", "Cd", "Cd", "S", "S", "S", "S", "S", "S", "Cd", "Cd", "Cd", "Cd", "Cd", "Cd", "S", "S", "S", "S", "S", "S", "Cd", "Cd", "Cd", "Cd", "Cd", "Cd", "S", "S", "S", "S", "S", "S", "Cd", "Cd", "Cd", "Cd", "Cd", "Cd", "S", "S", "S", "S", "S", "S", "Cd", "Cd", "Cd", "Cd", "Cd", "Cd", "S", "S", "S", "S", "S", "S", "Cd", "Cd", "Cd", "Cd", "Cd", "Cd", "Nb", "S", "S", "S", "S", "S", "S", "S", "Nb", "Nb", "Nb", "Nb", "Nb", "Nb", "Nb", "Nb", "Nb", "Nb", "Nb", "Nb", "Nb", "Nb", "Nb", "Nb", "Nb", "Nb", "Nb", "Nb", "Nb", "Nb", "Nb", "Nb", "Nb", "Nb", "Nb", "Nb", "Nb", "Nb", "Nb", "Nb", "Nb", "Nb", "Nb", "Nb", "Nb", "Nb", "Nb", "Nb", "Nb", "Nb", "Nb", "Nb", "Nb", "Nb", "Nb", "Nb"], "cartesian_positions_angstrom": [[-0.788, -4.033, -16.52], [-2.791, -1.234, -16.432], [-1.686, -6.678, -16.387], [0.254, -9.43, -16.359], [1.176, -6.776, -16.358], [-2.571, -9.353, -16.326], [0.057, -1.354, -16.364], [-3.632, -3.999, -16.325], [-5.539, -1.296, -16.3], [-5.339, -9.458, -16.242], [-6.37, -4.011, -16.241], [-4.451, -6.689, -16.134], [-1.77, -2.688, -14.748], [0.173, -5.348, -14.611], [-0.663, -7.8, -14.056], [-1.634, -10.559, -14.042], [-1.042, -0.232, -14.016], [-2.332, -5.108, -13.974], [-4.472, -2.603, -13.92], [-6.528, -0.072, -13.847], [-3.409, -8.022, -13.83], [-6.179, -8.247, -13.788], [-5.696, -5.429, -13.752], [-7.764, -2.952, -13.69], [0.273, -9.372, -12.397], [-2.94, -1.318, -12.357], [-3.982, -4.349, -12.271], [-6.046, -1.826, -12.224], [-1.922, -6.777, -12.145], [-4.809, -9.337, -11.98], [0.73, -6.834, -11.426], [-1.35, -3.708, -11.429], [-0.177, -0.915, -11.322], [-2.36, -10.256, -11.251], [-4.69, -6.773, -11.254], [-6.758, -4.149, -11.14], [-0.07, -0.074, -8.961], [0.074, -7.204, -8.959], [-2.052, -3.614, -8.956], [-2.151, -10.748, -8.845], [-4.177, -7.191, -8.859], [-6.246, -3.623, -8.77], [-6.25, -8.466, -8.046], [-2.156, -1.224, -8.039], [-2.03, -8.327, -8.039], [-6.316, -1.18, -8.033], [-4.114, -4.789, -8.026], [-0.022, -4.837, -7.993], [-6.256, -8.427, -5.5], [0.0, -4.816, -5.5], [-2.085, -8.427, -5.5], [-4.17, -4.816, -5.5], [-6.256, -1.204, -5.5], [-2.085, -1.204, -5.5], [-4.17, -7.223, -4.666], [-6.256, -3.612, -4.666], [0.0, -7.223, -4.666], [-2.085, -3.612, -4.666], [-2.085, -10.835, -4.666], [0.0, 0.0, -4.666], [-4.17, -7.223, -2.112], [-6.256, -3.612, -2.112], [0.0, -7.223, -2.112], [-2.085, -3.612, -2.112], [-2.085, -10.835, -2.112], [0.0, 0.0, -2.112], [-6.256, -8.427, -1.277], [0.0, -4.816, -1.277], [-2.085, -8.427, -1.277], [-4.17, -4.816, -1.277], [-6.256, -1.204, -1.277], [-2.085, -1.204, -1.277], [-6.256, -8.427, 1.277], [0.0, -4.816, 1.277], [-2.085, -8.427, 1.277], [-4.17, -4.816, 1.277], [-6.256, -1.204, 1.277], [-2.085, -1.204, 1.277], [-4.17, -7.223, 2.112], [-6.256, -3.612, 2.112], [0.0, -7.223, 2.112], [-2.085, -3.612, 2.112], [-2.085, -10.835, 2.112], [0.0, 0.0, 2.112], [-4.17, -7.223, 4.666], [-6.256, -3.612, 4.666], [0.0, -7.223, 4.666], [-2.085, -3.612, 4.666], [-2.085, -10.835, 4.666], [0.0, 0.0, 4.666], [-6.256, -8.427, 5.5], [0.0, -4.816, 5.5], [-2.085, -8.427, 5.5], [-4.17, -4.816, 5.5], [-6.256, -1.204, 5.5], [-2.085, -1.204, 5.5], [-4.177, -4.81, 8.026], [0.096, -4.861, 8.049], [-6.277, -1.265, 8.048], [-2.107, -8.403, 8.094], [-6.285, -8.411, 8.121], [-2.054, -1.197, 8.213], [-2.013, -3.744, 8.66], [-2.159, -10.802, 8.698], [-6.15, -10.789, 8.884], [-4.19, -7.184, 8.862], [-6.223, -3.631, 8.953], [-0.03, -7.247, 9.02], [-2.084, -1.038, 11.065], [-2.51, -3.512, 11.229], [-4.534, -0.65, 11.271], [-0.71, -6.401, 11.376], [-4.306, -6.994, 11.42], [0.56, -9.44, 11.474], [-7.946, -1.232, 11.48], [-6.055, -3.988, 11.476], [-4.11, -2.576, 12.949], [-2.188, -5.234, 13.016], [-3.888, -10.704, 13.152], [0.621, -5.225, 13.176], [-4.965, -5.354, 13.183], [-5.824, -8.026, 13.204], [-3.026, -8.049, 13.234], [-1.269, -2.509, 13.216], [-1.084, -10.632, 13.245], [-0.251, -7.92, 13.245], [-6.868, -2.549, 13.284], [1.69, -10.635, 13.349], [-3.136, -3.926, 15.485], [-5.014, -1.229, 15.54], [-3.972, -6.659, 15.542], [-0.366, -3.913, 15.543], [-1.22, -6.592, 15.558], [-4.842, -9.341, 15.605], [-6.762, -6.617, 15.578], [-5.885, -3.93, 15.578], [-2.073, -9.352, 15.603], [-2.264, -1.215, 15.595], [0.714, -9.298, 15.69], [-7.786, -1.204, 15.692], [-5.788, -7.976, 18.034], [-3.034, -7.988, 18.019], [-0.242, -7.977, 18.008], [1.688, -10.694, 18.05], [-3.871, -10.7, 18.046], [-1.125, -10.707, 18.01], [-6.834, -2.575, 18.026], [-4.067, -2.583, 17.981], [-1.297, -2.584, 17.983], [0.624, -5.271, 17.99], [-4.94, -5.281, 17.993], [-2.164, -5.281, 17.954], [-4.827, -9.368, 20.51], [-2.07, -9.348, 20.452], [0.767, -9.382, 20.369], [-7.756, -1.257, 20.434], [-5.01, -1.217, 20.49], [-2.22, -1.222, 20.411], [-5.903, -3.917, 20.453], [-3.145, -3.885, 20.36], [-0.339, -3.922, 20.41], [-6.753, -6.637, 20.452], [-4.0, -6.627, 20.448], [-1.225, -6.604, 20.339]]}, "structure_relaxed_in_r2scan": {"lattice_angstrom": [[-8.341, 0.0, 0.0], [2.085, -10.835, 0.0], [0.564, -3.89, 39.048]], "species": ["Nb", "Nb", "Nb", "Nb", "Nb", "Nb", "Nb", "Nb", "Nb", "Nb", "Nb", "Nb", "S", "S", "Nb", "Nb", "Nb", "Nb", "Nb", "Nb", "Nb", "Nb", "Nb", "Nb", "S", "S", "S", "S", "S", "S", "Cd", "Cd", "Cd", "Cd", "Cd", "Cd", "S", "S", "S", "S", "S", "S", "Cd", "Cd", "Cd", "Cd", "Cd", "Cd", "S", "S", "S", "S", "S", "S", "Cd", "Cd", "Cd", "Cd", "Cd", "Cd", "S", "S", "S", "S", "S", "S", "Cd", "Cd", "Cd", "Cd", "Cd", "Cd", "S", "S", "S", "S", "S", "S", "Cd", "Cd", "Cd", "Cd", "Cd", "Cd", "S", "S", "S", "S", "S", "S", "Cd", "Cd", "Cd", "Cd", "Cd", "Cd", "S", "S", "S", "S", "S", "S", "Cd", "Cd", "Cd", "Cd", "Cd", "Cd", "Nb", "S", "S", "S", "S", "S", "S", "S", "Nb", "Nb", "Nb", "Nb", "Nb", "Nb", "Nb", "Nb", "Nb", "Nb", "Nb", "Nb", "Nb", "Nb", "Nb", "Nb", "Nb", "Nb", "Nb", "Nb", "Nb", "Nb", "Nb", "Nb", "Nb", "Nb", "Nb", "Nb", "Nb", "Nb", "Nb", "Nb", "Nb", "Nb", "Nb", "Nb", "Nb", "Nb", "Nb", "Nb", "Nb", "Nb", "Nb", "Nb", "Nb", "Nb", "Nb", "Nb"], "cartesian_positions_angstrom": [[-0.833, -4.099, -16.459], [-2.848, -1.325, -16.465], [-1.678, -6.764, -16.344], [0.212, -9.486, -16.354], [1.139, -6.82, -16.345], [-2.611, -9.443, -16.418], [-0.013, -1.377, -16.342], [-3.666, -4.079, -16.314], [-5.61, -1.395, -16.359], [-5.383, -9.485, -16.298], [-6.418, -4.09, -16.235], [-4.451, -6.758, -16.187], [-1.845, -2.7, -14.704], [0.168, -5.413, -14.549], [-0.675, -8.026, -13.964], [-1.861, -10.667, -14.23], [-1.124, -0.179, -14.003], [-2.333, -5.19, -13.946], [-4.529, -2.712, -13.966], [-6.684, -0.145, -13.93], [-3.358, -8.08, -13.845], [-6.112, -8.235, -13.78], [-5.642, -5.484, -13.768], [-7.842, -3.004, -13.706], [0.565, -9.335, -12.239], [-3.063, -1.188, -12.428], [-3.965, -4.361, -12.229], [-6.072, -1.836, -12.284], [-1.877, -6.827, -12.109], [-4.644, -9.422, -12.011], [0.765, -6.776, -11.419], [-1.35, -3.759, -11.433], [-0.213, -1.008, -11.356], [-2.159, -9.958, -11.333], [-4.676, -6.824, -11.298], [-6.742, -4.127, -11.193], [-0.034, -0.078, -8.967], [0.078, -7.187, -8.924], [-2.051, -3.621, -8.924], [-2.088, -10.715, -8.896], [-4.185, -7.204, -8.852], [-6.23, -3.594, -8.778], [-6.257, -8.486, -8.072], [-2.124, -1.213, -8.069], [-2.026, -8.32, -8.05], [-6.249, -1.139, -8.078], [-4.122, -4.795, -8.05], [0.007, -4.806, -8.008], [-6.256, -8.427, -5.5], [0.0, -4.816, -5.5], [-2.085, -8.427, -5.5], [-4.17, -4.816, -5.5], [-6.256, -1.204, -5.5], [-2.085, -1.204, -5.5], [-4.17, -7.223, -4.666], [-6.256, -3.612, -4.666], [0.0, -7.223, -4.666], [-2.085, -3.612, -4.666], [-2.085, -10.835, -4.666], [0.0, 0.0, -4.666], [-4.17, -7.223, -2.112], [-6.256, -3.612, -2.112], [0.0, -7.223, -2.112], [-2.085, -3.612, -2.112], [-2.085, -10.835, -2.112], [0.0, 0.0, -2.112], [-6.256, -8.427, -1.277], [0.0, -4.816, -1.277], [-2.085, -8.427, -1.277], [-4.17, -4.816, -1.277], [-6.256, -1.204, -1.277], [-2.085, -1.204, -1.277], [-6.256, -8.427, 1.277], [0.0, -4.816, 1.277], [-2.085, -8.427, 1.277], [-4.17, -4.816, 1.277], [-6.256, -1.204, 1.277], [-2.085, -1.204, 1.277], [-4.17, -7.223, 2.112], [-6.256, -3.612, 2.112], [0.0, -7.223, 2.112], [-2.085, -3.612, 2.112], [-2.085, -10.835, 2.112], [0.0, 0.0, 2.112], [-4.17, -7.223, 4.666], [-6.256, -3.612, 4.666], [0.0, -7.223, 4.666], [-2.085, -3.612, 4.666], [-2.085, -10.835, 4.666], [0.0, 0.0, 4.666], [-6.256, -8.427, 5.5], [0.0, -4.816, 5.5], [-2.085, -8.427, 5.5], [-4.17, -4.816, 5.5], [-6.256, -1.204, 5.5], [-2.085, -1.204, 5.5], [-4.176, -4.822, 8.013], [0.093, -4.865, 8.037], [-6.242, -1.236, 8.024], [-2.078, -8.415, 8.075], [-6.262, -8.442, 8.096], [-2.035, -1.225, 8.124], [-2.017, -3.738, 8.724], [-2.098, -10.81, 8.795], [-6.164, -10.825, 8.941], [-4.172, -7.209, 8.868], [-6.224, -3.607, 8.948], [0.01, -7.268, 9.044], [-2.151, -1.041, 11.087], [-2.566, -3.521, 11.246], [-4.619, -0.65, 11.297], [-0.716, -6.356, 11.352], [-4.277, -6.95, 11.407], [0.492, -9.42, 11.394], [-7.998, -1.26, 11.393], [-6.059, -3.973, 11.476], [-4.158, -2.586, 12.971], [-2.217, -5.247, 13.044], [-3.941, -10.641, 13.192], [0.624, -5.224, 13.146], [-4.986, -5.346, 13.192], [-5.853, -8.0, 13.169], [-3.046, -8.041, 13.216], [-1.274, -2.526, 13.197], [-1.123, -10.606, 13.221], [-0.3, -7.916, 13.223], [-6.919, -2.528, 13.253], [1.669, -10.609, 13.277], [-3.171, -3.921, 15.484], [-5.051, -1.218, 15.547], [-4.007, -6.657, 15.553], [-0.385, -3.886, 15.535], [-1.253, -6.591, 15.556], [-4.884, -9.327, 15.592], [-6.799, -6.602, 15.553], [-5.924, -3.911, 15.566], [-2.095, -9.345, 15.58], [-2.274, -1.183, 15.572], [0.681, -9.278, 15.649], [-7.819, -1.169, 15.638], [-5.839, -7.948, 17.96], [-3.071, -8.001, 17.949], [-0.292, -7.952, 17.939], [1.657, -10.655, 17.985], [-3.903, -10.688, 17.986], [-1.158, -10.693, 17.934], [-6.884, -2.537, 17.955], [-4.111, -2.576, 17.908], [-1.331, -2.538, 17.886], [0.584, -5.238, 17.925], [-4.982, -5.272, 17.913], [-2.202, -5.259, 17.873], [-4.877, -9.347, 20.396], [-2.101, -9.33, 20.361], [0.712, -9.329, 20.27], [-7.826, -1.2, 20.351], [-5.041, -1.211, 20.384], [-2.258, -1.187, 20.297], [-5.955, -3.905, 20.337], [-3.179, -3.89, 20.229], [-0.391, -3.875, 20.293], [-6.812, -6.604, 20.345], [-4.054, -6.645, 20.324], [-1.264, -6.586, 20.239]]}}, {"contact_face": "(110)", "contact_strains_percent": [6.6, -0.1], "area_angstrom2": 90.4, "formula": "Cd41Nb66S51", "electron_barrier_eV": 0.3, "hole_barrier_eV": 1.86, "interface_energy_J_per_m2": -0.6, "rough_electron_barrier_at_the_opposite_face_eV": -0.22, "k_mesh": [4, 4, 1], "largest_force_eV_per_angstrom": 0.096, "relaxation_settled": true, "thickest_mixed_layer_angstrom": 0.0, "contact_atoms": 66, "contact_atoms_over_3.6_angstrom_from_the_semiconductors": 44, "structure_from_the_learned_potential": {"lattice_angstrom": [[-8.341, 0.0, 0.0], [2.085, -10.835, 0.0], [2.208, 1.402, 38.223]], "species": ["Nb", "Nb", "Nb", "Nb", "Nb", "Nb", "Nb", "Nb", "Nb", "Nb", "Nb", "Nb", "Nb", "Nb", "Nb", "Nb", "Nb", "Nb", "Nb", "Nb", "Nb", "Nb", "S", "S", "S", "S", "S", "S", "S", "Cd", "Cd", "Cd", "Cd", "Cd", "S", "S", "S", "S", "S", "S", "Cd", "Cd", "Cd", "Cd", "Cd", "Cd", "S", "S", "S", "S", "S", "S", "Cd", "Cd", "Cd", "Cd", "Cd", "Cd", "S", "S", "S", "S", "S", "S", "Cd", "Cd", "Cd", "Cd", "Cd", "Cd", "S", "S", "S", "S", "S", "S", "Cd", "Cd", "Cd", "Cd", "Cd", "Cd", "S", "S", "S", "S", "S", "S", "Cd", "Cd", "Cd", "Cd", "Cd", "Cd", "S", "S", "S", "S", "S", "S", "Cd", "Cd", "Cd", "Cd", "Cd", "Cd", "S", "S", "S", "S", "S", "S", "S", "S", "Nb", "Nb", "Nb", "Nb", "Nb", "Nb", "Nb", "Nb", "Nb", "Nb", "Nb", "Nb", "Nb", "Nb", "Nb", "Nb", "Nb", "Nb", "Nb", "Nb", "Nb", "Nb", "Nb", "Nb", "Nb", "Nb", "Nb", "Nb", "Nb", "Nb", "Nb", "Nb", "Nb", "Nb", "Nb", "Nb", "Nb", "Nb", "Nb", "Nb", "Nb", "Nb", "Nb", "Nb"], "cartesian_positions_angstrom": [[-0.161, -3.879, -16.229], [-2.866, -1.887, -16.224], [-5.678, -2.866, -16.19], [-5.828, -5.847, -16.18], [-0.586, -9.763, -16.161], [-0.35, -6.811, -16.176], [-3.457, -10.736, -16.176], [-0.026, -0.906, -16.151], [-6.066, -8.789, -16.123], [-2.999, -4.85, -16.136], [-3.208, -7.796, -16.114], [0.605, -10.892, -13.924], [-7.06, -2.016, -13.949], [-4.275, -0.849, -13.931], [-7.076, -4.869, -13.918], [-4.256, -3.823, -13.906], [0.948, -7.859, -13.879], [-1.894, -8.733, -13.864], [-1.481, -2.877, -13.927], [-1.645, -5.758, -13.872], [-4.83, -9.862, -13.81], [-4.541, -6.829, -13.784], [-3.625, -8.433, -12.188], [-3.389, -5.35, -12.202], [1.612, -9.513, -12.19], [-3.137, -2.18, -12.222], [-0.368, -4.259, -12.19], [-6.355, -6.42, -12.149], [-6.051, -0.718, -12.143], [-0.676, -7.233, -11.47], [-5.847, -3.665, -11.459], [-1.415, -10.306, -11.406], [-0.412, -1.508, -11.398], [-4.984, -9.305, -10.168], [0.029, -0.406, -9.132], [-2.106, -3.533, -9.049], [-2.072, -10.743, -8.972], [-6.189, -3.703, -8.978], [-0.27, -7.073, -8.97], [-4.31, -7.24, -8.843], [-4.032, -4.74, -8.051], [-0.11, -4.61, -8.064], [-6.163, -1.338, -8.054], [-2.206, -1.273, -8.006], [-2.213, -8.395, -7.978], [-6.524, -7.744, -7.842], [-6.256, -8.427, -5.5], [0.0, -4.816, -5.5], [-2.085, -8.427, -5.5], [-4.17, -4.816, -5.5], [-6.256, -1.204, -5.5], [-2.085, -1.204, -5.5], [-4.17, -7.223, -4.666], [-6.256, -3.612, -4.666], [0.0, -7.223, -4.666], [-2.085, -3.612, -4.666], [-2.085, -10.835, -4.666], [0.0, 0.0, -4.666], [-4.17, -7.223, -2.112], [-6.256, -3.612, -2.112], [0.0, -7.223, -2.112], [-2.085, -3.612, -2.112], [-2.085, -10.835, -2.112], [0.0, 0.0, -2.112], [-6.256, -8.427, -1.277], [0.0, -4.816, -1.277], [-2.085, -8.427, -1.277], [-4.17, -4.816, -1.277], [-6.256, -1.204, -1.277], [-2.085, -1.204, -1.277], [-6.256, -8.427, 1.277], [0.0, -4.816, 1.277], [-2.085, -8.427, 1.277], [-4.17, -4.816, 1.277], [-6.256, -1.204, 1.277], [-2.085, -1.204, 1.277], [-4.17, -7.223, 2.112], [-6.256, -3.612, 2.112], [0.0, -7.223, 2.112], [-2.085, -3.612, 2.112], [-2.085, -10.835, 2.112], [0.0, 0.0, 2.112], [-4.17, -7.223, 4.666], [-6.256, -3.612, 4.666], [0.0, -7.223, 4.666], [-2.085, -3.612, 4.666], [-2.085, -10.835, 4.666], [0.0, 0.0, 4.666], [-6.256, -8.427, 5.5], [0.0, -4.816, 5.5], [-2.085, -8.427, 5.5], [-4.17, -4.816, 5.5], [-6.256, -1.204, 5.5], [-2.085, -1.204, 5.5], [-4.178, -4.918, 8.031], [-2.08, -1.198, 8.046], [-6.208, -8.471, 8.045], [-6.298, -1.198, 8.054], [-0.019, -4.763, 8.084], [-2.026, -8.429, 8.109], [-4.173, -0.022, 8.78], [0.08, -7.204, 8.783], [-6.22, -3.607, 8.788], [-2.16, -3.621, 8.797], [-0.036, -0.013, 9.016], [-4.126, -7.296, 9.006], [-4.927, -8.742, 11.254], [-2.762, -6.203, 11.274], [-5.522, -4.048, 11.271], [0.639, -6.685, 11.29], [-2.446, -2.955, 11.306], [0.411, -10.02, 11.332], [-4.699, -0.316, 11.34], [-7.861, -1.706, 11.34], [-3.636, -4.448, 12.853], [1.555, -8.372, 12.876], [-1.312, -9.415, 12.973], [-6.156, -2.38, 12.95], [-0.704, -3.355, 12.969], [-4.152, -10.298, 12.991], [-1.056, -6.4, 12.996], [-3.355, -1.438, 13.011], [-6.523, -5.381, 13.042], [-3.942, -7.407, 13.083], [-0.624, -0.477, 13.125], [-4.929, -3.436, 15.246], [0.29, -7.37, 15.26], [-2.079, -2.473, 15.262], [-2.337, -5.396, 15.255], [-2.565, -8.365, 15.273], [0.543, -4.411, 15.256], [0.056, -10.304, 15.281], [-5.43, -9.325, 15.298], [-4.805, -0.477, 15.305], [-5.203, -6.379, 15.262], [-7.58, -1.471, 15.324], [-6.491, -5.412, 17.496], [-3.636, -4.42, 17.507], [-0.78, -3.45, 17.515], [-6.73, -8.355, 17.529], [-3.875, -7.366, 17.516], [-1.015, -6.386, 17.524], [-0.634, -0.482, 17.543], [-4.06, -10.324, 17.546], [-1.234, -9.334, 17.527], [-6.277, -2.457, 17.528], [-3.455, -1.47, 17.532], [-5.17, -6.4, 19.814], [-2.316, -5.415, 19.82], [0.523, -4.429, 19.812], [-5.384, -9.35, 19.819], [-2.546, -8.348, 19.83], [0.313, -7.364, 19.819], [-7.643, -1.476, 19.783], [-4.815, -0.476, 19.809], [0.11, -10.323, 19.792], [-4.964, -3.455, 19.789], [-2.138, -2.454, 19.811]]}, "structure_relaxed_in_r2scan": {"lattice_angstrom": [[-8.341, 0.0, 0.0], [2.085, -10.835, 0.0], [2.251, 1.342, 38.152]], "species": ["Nb", "Nb", "Nb", "Nb", "Nb", "Nb", "Nb", "Nb", "Nb", "Nb", "Nb", "Nb", "Nb", "Nb", "Nb", "Nb", "Nb", "Nb", "Nb", "Nb", "Nb", "Nb", "S", "S", "S", "S", "S", "S", "S", "Cd", "Cd", "Cd", "Cd", "Cd", "S", "S", "S", "S", "S", "S", "Cd", "Cd", "Cd", "Cd", "Cd", "Cd", "S", "S", "S", "S", "S", "S", "Cd", "Cd", "Cd", "Cd", "Cd", "Cd", "S", "S", "S", "S", "S", "S", "Cd", "Cd", "Cd", "Cd", "Cd", "Cd", "S", "S", "S", "S", "S", "S", "Cd", "Cd", "Cd", "Cd", "Cd", "Cd", "S", "S", "S", "S", "S", "S", "Cd", "Cd", "Cd", "Cd", "Cd", "Cd", "S", "S", "S", "S", "S", "S", "Cd", "Cd", "Cd", "Cd", "Cd", "Cd", "S", "S", "S", "S", "S", "S", "S", "S", "Nb", "Nb", "Nb", "Nb", "Nb", "Nb", "Nb", "Nb", "Nb", "Nb", "Nb", "Nb", "Nb", "Nb", "Nb", "Nb", "Nb", "Nb", "Nb", "Nb", "Nb", "Nb", "Nb", "Nb", "Nb", "Nb", "Nb", "Nb", "Nb", "Nb", "Nb", "Nb", "Nb", "Nb", "Nb", "Nb", "Nb", "Nb", "Nb", "Nb", "Nb", "Nb", "Nb", "Nb"], "cartesian_positions_angstrom": [[-0.174, -3.847, -16.259], [-2.881, -1.851, -16.248], [-5.687, -2.831, -16.2], [-5.866, -5.817, -16.231], [-0.602, -9.754, -16.189], [-0.372, -6.792, -16.204], [-3.453, -10.702, -16.188], [-0.03, -0.878, -16.17], [-6.078, -8.768, -16.162], [-3.021, -4.82, -16.199], [-3.235, -7.777, -16.189], [0.571, -10.925, -13.898], [-7.08, -2.01, -13.938], [-4.297, -0.841, -13.962], [-7.06, -4.86, -13.958], [-4.282, -3.802, -13.974], [0.928, -7.875, -13.9], [-1.887, -8.74, -13.946], [-1.463, -2.869, -13.994], [-1.626, -5.752, -13.932], [-4.864, -9.854, -13.838], [-4.554, -6.816, -13.871], [-3.595, -8.388, -12.281], [-3.394, -5.324, -12.288], [1.578, -9.518, -12.165], [-3.058, -2.122, -12.275], [-0.36, -4.241, -12.229], [-6.342, -6.43, -12.189], [-6.051, -0.706, -12.12], [-0.669, -7.193, -11.471], [-5.848, -3.663, -11.464], [-1.405, -10.266, -11.424], [-0.398, -1.472, -11.345], [-4.882, -9.315, -10.342], [0.026, -0.184, -8.969], [-2.085, -3.55, -9.038], [-2.059, -10.742, -8.963], [-6.199, -3.663, -8.95], [-0.21, -7.136, -8.948], [-4.326, -7.284, -8.813], [-4.055, -4.782, -8.091], [-0.081, -4.682, -8.086], [-6.172, -1.287, -8.066], [-2.193, -1.287, -8.02], [-2.21, -8.382, -7.993], [-6.52, -8.183, -7.958], [-6.256, -8.427, -5.5], [0.0, -4.816, -5.5], [-2.085, -8.427, -5.5], [-4.17, -4.816, -5.5], [-6.256, -1.204, -5.5], [-2.085, -1.204, -5.5], [-4.17, -7.223, -4.666], [-6.256, -3.612, -4.666], [0.0, -7.223, -4.666], [-2.085, -3.612, -4.666], [-2.085, -10.835, -4.666], [0.0, 0.0, -4.666], [-4.17, -7.223, -2.112], [-6.256, -3.612, -2.112], [0.0, -7.223, -2.112], [-2.085, -3.612, -2.112], [-2.085, -10.835, -2.112], [0.0, 0.0, -2.112], [-6.256, -8.427, -1.277], [0.0, -4.816, -1.277], [-2.085, -8.427, -1.277], [-4.17, -4.816, -1.277], [-6.256, -1.204, -1.277], [-2.085, -1.204, -1.277], [-6.256, -8.427, 1.277], [0.0, -4.816, 1.277], [-2.085, -8.427, 1.277], [-4.17, -4.816, 1.277], [-6.256, -1.204, 1.277], [-2.085, -1.204, 1.277], [-4.17, -7.223, 2.112], [-6.256, -3.612, 2.112], [0.0, -7.223, 2.112], [-2.085, -3.612, 2.112], [-2.085, -10.835, 2.112], [0.0, 0.0, 2.112], [-4.17, -7.223, 4.666], [-6.256, -3.612, 4.666], [0.0, -7.223, 4.666], [-2.085, -3.612, 4.666], [-2.085, -10.835, 4.666], [0.0, 0.0, 4.666], [-6.256, -8.427, 5.5], [0.0, -4.816, 5.5], [-2.085, -8.427, 5.5], [-4.17, -4.816, 5.5], [-6.256, -1.204, 5.5], [-2.085, -1.204, 5.5], [-4.18, -4.911, 8.019], [-2.09, -1.196, 8.04], [-6.198, -8.474, 8.036], [-6.309, -1.19, 8.046], [-0.024, -4.773, 8.06], [-2.029, -8.445, 8.089], [-4.183, -0.034, 8.841], [0.078, -7.222, 8.794], [-6.233, -3.605, 8.804], [-2.157, -3.625, 8.819], [-0.052, -0.013, 9.06], [-4.114, -7.288, 9.035], [-4.921, -8.728, 11.258], [-2.754, -6.193, 11.254], [-5.527, -4.044, 11.271], [0.63, -6.674, 11.274], [-2.473, -2.965, 11.32], [0.395, -9.976, 11.346], [-4.711, -0.341, 11.392], [-7.892, -1.72, 11.346], [-3.66, -4.457, 12.9], [1.569, -8.346, 12.924], [-1.302, -9.394, 13.016], [-6.173, -2.387, 12.985], [-0.728, -3.368, 12.977], [-4.16, -10.255, 13.045], [-1.061, -6.411, 13.002], [-3.381, -1.48, 13.067], [-6.532, -5.386, 13.019], [-3.939, -7.379, 13.068], [-0.615, -0.442, 13.133], [-4.956, -3.435, 15.28], [0.299, -7.365, 15.289], [-2.096, -2.461, 15.278], [-2.337, -5.403, 15.281], [-2.537, -8.358, 15.306], [0.517, -4.41, 15.282], [0.081, -10.312, 15.302], [-5.41, -9.324, 15.323], [-4.8, -0.466, 15.328], [-5.198, -6.375, 15.315], [-7.603, -1.47, 15.321], [-6.499, -5.41, 17.453], [-3.648, -4.422, 17.483], [-0.801, -3.431, 17.47], [-6.703, -8.362, 17.504], [-3.856, -7.377, 17.496], [-1.012, -6.389, 17.49], [-0.62, -0.476, 17.508], [-4.031, -10.33, 17.525], [-1.204, -9.345, 17.508], [-6.3, -2.451, 17.494], [-3.46, -1.463, 17.503], [-5.163, -6.399, 19.76], [-2.318, -5.418, 19.755], [0.525, -4.428, 19.741], [-5.355, -9.37, 19.762], [-2.522, -8.361, 19.796], [0.331, -7.374, 19.754], [-7.637, -1.477, 19.716], [-4.794, -0.498, 19.758], [0.131, -10.334, 19.724], [-4.968, -3.447, 19.724], [-2.143, -2.45, 19.74]]}}], "notes_on_the_results": {"notes": ["in cells 1, 2 and 3 the two interfaces together are rich in the semiconductor's anions, as the search could choose among a face's endings and add atoms; a real contact with fewer to draw on could have another barrier", "at electron barriers under 0.18 eV the Fermi level is inside r²SCAN's own conduction band, whose electrons may hold the barrier up", "a negative interface energy may mean that the two crystals gain by reacting, or may come from where a free chemical potential was put in its range. The barrier is that of the arrangements found, and another search could give a different one", "the search could add or remove atoms at the chemical potentials given, as if from a reservoir, and the interface energy includes what that gained; had the two crystals been their only source, with pure elements left over, the same cells would give 0.12 J/m², or less if those elements reacted in turn", "the calculated gap is 0.2 to 0.4 eV narrower than the measured one"]}, "run_times": ["structure search with the learned potential PET-MAD, 3 runs (110 to 164 atoms): 546 to 745 s each on 16 vCPUs (AMD EPYC, Intel Xeon).", "r²SCAN relaxation in our DFT code, 3 runs (110 to 164 atoms): 270 to 698 s each on 16 vCPUs (AMD EPYC).", "r²SCAN single point in our DFT code (110 atoms): 726 s on 16 vCPUs (Intel Xeon).", "r²SCAN single point in our DFT code, 2 runs (158 to 164 atoms): 212 to 230 s each on 60 vCPUs (AMD EPYC, Intel Xeon)."]}